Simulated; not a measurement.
{"formula": "Ca3OTe2", "space_group": "C2/c", "property": "refractive index and optical absorption", "method": {"name": "r²SCAN+rVV10 by independent particles, moved to HSE06's gap, without excitons, local fields, phonons or spin–orbit coupling", "program": "dft", "known_error": "In our tests on 54 crystals with direct gaps over 1.2 eV, it missed the refractive index measured below the gap by 3% on average, while Abbe numbers were about a quarter too high, and absorption near the edge was often only half the measured."}, "notes": ["If p, d or f levels of Te form a band edge, spin–orbit coupling mixes them, which can brighten a weak or forbidden transition, though not one that parity forbids, and can shrink the spread between polarisations.", "The onsets share the error of HSE06's gap. In our tests on 150 semiconductors to which it gave 1 to 4 eV, HSE06 missed the measured gap by 0.3 eV on average, and was up to about 1 eV too narrow in ionic ones.", "The remaining notes are on the crystal's structure and ground state.", "The gap in r²SCAN+rVV10 is typically 20 to 30% too narrow, by our tests.", "With spin–orbit coupling a gap in r²SCAN+rVV10 is usually too narrow, so it needn't be nearer the real one than the gap without."], "caution": "Some of these results are doubtful; see the notes after them.", "values": {"refractive_index_at_long_wavelengths": 2.29, "electronic_permittivity": 5.25, "refractive_index_at_589_nm": 2.43, "refractive_index_at_589_nm_by_polarisation": {"along b": 2.39, "at 34° from a": 2.43, "at 38° from c": 2.46}, "birefringence_at_long_wavelengths": 0.052, "birefringence_at_589_nm": 0.068, "abbe_number": 13, "onset_of_direct_absorption_at_1_per_μm_eV": 3.42, "onset_above_band_gap_eV": 0.22, "onset_of_direct_absorption_at_10_per_μm_eV": 3.89, "direct_absorption_at_589_nm_per_μm": 0, "efficiency_of_an_ideal_solar_cell_0.5_μm_thick_by_direct_absorption_percent": 1.6}, "structure": {"cell": {"a": 6.601, "b": 13.283, "c": 14.732, "beta": 93.38}, "sites": [["Ca", "4e", 0, 0.0005, 0.25], ["Ca", "4e", 0, 0.4124, 0.25], ["Ca", "8f", 0.2011, 0.3377, 0.8645], ["Ca", "8f", 0.2412, 0.0932, 0.5425], ["O", "8f", 0.229, 0.4998, 0.8338], ["Te", "8f", 0.2226, 0.2023, 0.3472], ["Te", "8f", 0.2419, 0.1057, 0.9262]], "relaxed_in": "r²SCAN+rVV10", "starting_structure": "a calculated one from the Alexandria database"}, "ground_state": {"method": "r²SCAN+rVV10", "program": "dft", "energy_above_hull_meV_per_atom": 61, "magnetic_order": "none"}, "notes_on_the_results": {"notes": ["Every transition is moved up by 0.47 eV, which makes the least direct gap 3.20 eV, as in HSE06. That is also its band gap.", "The transition across r²SCAN+rVV10's least direct gap, at Γ, is forbidden or nearly so: its Kane energy 2|p|²/m is under 0.01 eV. The first transition at that point whose mean Kane energy is 1 eV or more lies 0.31 eV higher.", "Some polarisation reaches 1 per μm at 3.38 eV, and at 3.56 eV all of them do, a spread of 0.18 eV. The first polarisation lies at 16° from c and the last at 18° from a, 85° apart.", "Up to 10 eV, the mean ε₂, smoothed by 0.1 eV, has a peak of 9.8 at 5.8 eV.", "Sunlight (AM1.5G) offers 1.1 mA/cm² above the band gap of 3.20 eV, of which a film 500 nm thick on a mirror, with no reflection at its front, absorbs 0.6. With only the radiative loss of a perfect absorber with that gap, a film's efficiency would be 1.6%.", "Spin–orbit coupling, which is left out, narrows the least direct gap by 0.24 eV, and may move the onsets by as much.", "The remaining notes are on the crystal's structure and ground state.", "The ground state's band edges weren't searched for again with spin–orbit coupling, so its gap with that may be too wide."]}, "run_times": {"this_property": ["HSE06 single point with band energies (24 atoms, 24 k-points, bands at 4 k-points): 52 s on 32 vCPUs (AMD EPYC).", "r²SCAN+rVV10 single point with independent-particle optics (24 atoms, 30 k-points, 312 bands, k·p interpolation between the k-points): 91 s on 16 vCPUs (AMD EPYC).", "r²SCAN+rVV10 single point with independent-particle optics (24 atoms, 30 k-points, 1 k-point for the optics, 110 empty bands): 34 s on 16 vCPUs (AMD EPYC).", "Together these used 61 vCPU-minutes."]}}